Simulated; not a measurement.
{"formula": "Al2SiO5", "space_group": "P-1", "property": "lattice thermal conductivity", "of": {"temperature_K": 600}, "method": {"name": "the phonons' Boltzmann equation with three-phonon, four-phonon and isotope scattering, and wave-like tunnelling between branches, on forces from r²SCAN", "program": "The DFT code, phono3py 4.13 and FourPhonon 1.3, with our own scripts for the force constants", "known_error": "In our test of r²SCAN near 300 K on 44 crystals that are bonded in three dimensions, it lay typically 13% above single crystals' measured values and 50% above polycrystals', and one in ten was off by a factor of 2."}, "notes": ["The crystal is taken as perfectly ordered, and any mixing of its elements on one kind of site, as in a solid solution, would usually lower the conductivity, and greatly if their masses differ widely.", "The conductivity is a mean over directions, for the perfect lattice as it is at 0 K, whether or not that survives to this temperature.", "The force constants were fitted to the forces in 142 randomly displaced supercells, with Born charges found by perturbation theory with r²SCAN.", "The strongest bonds set the cubic forces' share, which says little of a loosely held atom.", "The carriers' medians are weighted by the heat that each mode carries, and that of the free path needn't be the product of the other two. These medians follow whichever modes still carry the heat, so more scattering can raise them.", "Branches are counted from the lowest at each wavevector.", "The phonons' mesh has 175 wavevectors, and a listed mode's share of the heat is that of all its equivalent wavevectors together. The modes nearest Γ also stand for the longer waves that the mesh misses, so their shares, and those of the lowest frequencies, depend on the mesh.", "Tunnelling between branches is in the conductivity, and is left out of the shares of the heat and of the medians.", "The grains' walls are taken to scatter every phonon. The values by axis within one grain have the bulk crystal's tunnelling.", "An element's sites are numbered in the order in which the structure lists them.", "Wavevectors q are in the reciprocal axes of the conventional cell.", "The remaining notes are on the crystal's structure and ground state.", "The gap in r²SCAN is typically 20 to 30% too narrow, by our tests."], "values": {"conductivity_W_per_m_K": 11, "conductivity_by_axis_W_per_m_K": {"a": 11, "b": 9.9, "c": 11}, "principal_conductivities_W_per_m_K": [9.7, 10, 12], "isotopically_pure_conductivity_W_per_m_K": 11, "conductivity_in_100_nm_grains_W_per_m_K": 7.8, "conductivity_by_axis_within_one_100_nm_grain_W_per_m_K": {"a": 8.2, "b": 7.0, "c": 8.3}, "frequency_below_which_heat_is_carried_in_100_nm_grains_cm-1": {"50%": 143, "90%": 340}, "percent_of_heat_by_the_lowest_three_branches_in_100_nm_grains": 66, "lattice_thermal_diffusivity_mm2_per_s": 2.7, "isochoric_heat_capacity_MJ_per_m3_K": 3.89, "heat_carriers": {"median_free_path_nm": 33, "median_speed_km_per_s": 5.9, "median_lifetime_ps": 4.7, "percent_of_heat_capacity_that_carries_half_the_heat": 0.55}, "frequency_below_which_heat_is_carried_cm-1": {"50%": 121, "90%": 271}, "percent_of_heat_by_frequency_cm-1": {"0 to 100": 33, "100 to 150": 32, "150 to 200": 16, "200 to 250": 8, "250 to 300": 3, "300 to 350": 2, "350 to 400": 2, "over 400": 5}, "percent_of_heat_by_branch": {"1": 19, "2": 35, "3": 22, "4": 5, "5": 4, "6": 2, "7 to 96": 14}, "modes_that_carry_the_most_heat": [{"branch": 2, "at": "q = (1/7, 0, 0)", "equivalent_wavevectors": 2, "frequency_cm-1": 60, "speed_km_per_s": 6.8, "lifetime_ps": 24, "percent_of_heat": 3.4}, {"branch": 2, "at": "q = (1/7, 1/5, 0)", "equivalent_wavevectors": 2, "frequency_cm-1": 79, "speed_km_per_s": 6.5, "lifetime_ps": 25, "percent_of_heat": 3.3}, {"branch": 3, "at": "q = (0, 1/5, 0)", "equivalent_wavevectors": 2, "frequency_cm-1": 103, "speed_km_per_s": 10, "lifetime_ps": 9.0, "percent_of_heat": 3.1}, {"branch": 2, "at": "q = (0, 0, 1/5)", "equivalent_wavevectors": 2, "frequency_cm-1": 60, "speed_km_per_s": 6.8, "lifetime_ps": 22, "percent_of_heat": 3.0}, {"branch": 2, "at": "q = (0, 1/5, 0)", "equivalent_wavevectors": 2, "frequency_cm-1": 59, "speed_km_per_s": 5.9, "lifetime_ps": 24, "percent_of_heat": 2.8}, {"branch": 3, "at": "q = (1/7, 0, −1/5)", "equivalent_wavevectors": 2, "frequency_cm-1": 134, "speed_km_per_s": 11, "lifetime_ps": 7.5, "percent_of_heat": 2.3}, {"branch": 1, "at": "q = (0, 0, 1/5)", "equivalent_wavevectors": 2, "frequency_cm-1": 52, "speed_km_per_s": 5.8, "lifetime_ps": 22, "percent_of_heat": 2.3}, {"branch": 3, "at": "q = (1/7, 0, 0)", "equivalent_wavevectors": 2, "frequency_cm-1": 88, "speed_km_per_s": 9.9, "lifetime_ps": 7.6, "percent_of_heat": 2.3}], "heat_capacity_weighted_anharmonic_linewidth_percent_of_frequency": 1.9, "cubic_forces_at_classical_thermal_displacements_percent_of_harmonic": 16, "four_phonon_percent_of_heat_carrying_phonons_scattering": 4, "tunnelling_percent_of_conductivity": 14}, "structure": {"cell": {"a": 5.572, "b": 7.126, "c": 7.851, "alpha": 74, "beta": 89.98, "gamma": 78.88}, "sites": [["Al", "2i", 0.042, 0.3246, 0.296], ["Al", "2i", 0.1405, 0.9004, 0.3864], ["Al", "2i", 0.3357, 0.1115, 0.083], ["Al", "2i", 0.4504, 0.7028, 0.6988], ["Si", "2i", 0.2065, 0.7037, 0.065], ["Si", "2i", 0.3106, 0.2912, 0.6684], ["O", "2i", 0.0344, 0.2911, 0.0533], ["O", "2i", 0.0711, 0.2823, 0.5547], ["O", "2i", 0.1392, 0.8785, 0.6307], ["O", "2i", 0.1669, 0.8914, 0.1524], ["O", "2i", 0.2558, 0.4983, 0.2309], ["O", "2i", 0.2555, 0.501, 0.7249], ["O", "2i", 0.3192, 0.1223, 0.3151], ["O", "2i", 0.3711, 0.1094, 0.8532], ["O", "2i", 0.4352, 0.7167, 0.9354], ["O", "2i", 0.4549, 0.7249, 0.4546]], "relaxed_in": "r²SCAN", "starting_structure": "a measured one from the Crystallography Open Database"}, "ground_state": {"method": "r²SCAN", "program": "dft", "energy_above_hull_meV_per_atom": 0, "magnetic_order": "none"}, "notes_on_the_results": {"notes": ["The direction of the lowest principal value lies 23° from the normal to a and c.", "The conductivity would be 4% higher without four-phonon scattering, and unchanged in the relaxation-time approximation.", "Our own correction for the longest sound waves, which phono3py's mesh samples poorly, gives 16% of the conductivity.", "Tunnelling isn't calculated again for the mean values without four-phonon scattering, with one isotope of each element and in grains, but is held at 1.5 W/(m K).", "By the fitted force constants, the lowest optical mode at Γ is 179 cm⁻¹, moving the atoms mostly along a, with 50% of its kinetic energy on O, 32% on Al and 18% on Si; and the lowest mode of the waves that double the cell, at q = (0, 1/2, 0), is 114 cm⁻¹, moving the atoms mostly along a, with 48% of its kinetic energy on O, 33% on Al (12% on Al1 and 10% on Al4) and 20% on Si (10% on Si2).", "A separate calculation of its harmonic spectrum, by frozen waves, found no imaginary mode at its own wavevectors."]}, "run_times": {"this_property": ["Drawing of randomly displaced supercells: 6 s on 4 vCPUs (AMD EPYC).", "r²SCAN single point, 146 runs: from 6 s (96 atoms, 4 k-points) to 31 s (160 atoms, 2×2×2 k-mesh) on 16 vCPUs (AMD EPYC), summing to 31 min.", "r²SCAN DFPT permittivity and Born charges with their ground state (32 atoms, 36 k-points, further k-points of its own for the field's response): 20 s on 16 vCPUs (AMD EPYC).", "phono3py and FourPhonon, phonon Boltzmann transport with three-phonon scattering and randomly sampled four-phonon processes, after a fit of force constants to given forces (32 atoms, 175 three-phonon q-points): 23 min on 32 vCPUs (AMD EPYC).", "Together these used 21 vCPU-hours."]}}